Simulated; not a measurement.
{"formula": "CaIn2Se4", "space_group": "Cccm", "property": "phonon spectrum", "method": {"name": "harmonic phonons by finite displacements in r²SCAN+rVV10", "program": "The DFT code for the forces and phonopy 4.13 for the interpolation, with our own scripts for the force constants and sums", "known_error": "In our tests of r²SCAN on insulators without moments, the highest optical frequency at Γ, without any longitudinal shift, was typically 1.3% from the measured one (91 crystals) and the entropy at 298 K 1.2% (62), with nine in ten within about 6 and 4%, but one soft polar mode was 30% too low."}, "notes": ["The force constants are from frozen waves at 6 distinct wavevectors, on a superlattice that is at least 12 Å across.", "The LO–TO splitting is from Born charges and ε∞ found by perturbation theory with r²SCAN.", "The sums over the modes are given whether or not the crystal survives to each temperature, and leave out anharmonicity and thermal expansion.", "An instability between the calculated wavevectors could be missed, as could a weak one to a uniform strain.", "The Debye temperature is that of a Debye spectrum with the same mean frequency, and can lie far from the usual one, which rests on the sound waves.", "The dispersion's lines are in the reciprocal axes of the conventional cell, and run from Γ up to the wave that doubles the primitive cell. A point with * is interpolated, which is least sure for the lowest branches, and can make a real mode imaginary. At ζ = 0 the longitudinal modes have their shift for that direction.", "Wavevectors q are in the reciprocal axes of the conventional cell. After ≡ comes the shortest equivalent one.", "The remaining notes are on the crystal's structure and ground state.", "The gap in r²SCAN+rVV10 is typically 20 to 30% too narrow, by our tests."], "values": {"has_imaginary_modes": false, "highest_frequency_cm-1": 256, "optical_frequencies_at_gamma_cm-1": [37, 46, 47, 50, 64, 67, 68, 72, 83, 85, 91, 94, 95, 95, 111, 113, 114, 116, 122, 126, 128, 154, 158, 159, 159, 163, 167, 171, 173, 174, 183, 196, 207, 208, 218, 219, 230, 253, 256], "frequencies_at_zone_boundary_cm-1": {"q = (0, 0, 1/2)": [22, 22, 27, 27, 50, 50, 52, 52, 66, 66, 80, 80, 88, 88, 96, 96, 101, 101, 111, 111, 119, 119, 127, 127, 156, 156, 165, 165, 165, 165, 179, 179, 180, 180, 200, 200, 219, 219, 236, 236, 254, 254], "q = (1/2, 1/2, 0)": [38, 41, 42, 56, 56, 56, 57, 62, 79, 80, 83, 84, 84, 88, 90, 94, 102, 104, 106, 107, 114, 116, 126, 128, 146, 158, 161, 168, 169, 174, 178, 179, 184, 189, 199, 204, 218, 220, 230, 241, 243, 251], "q = (1/2, 1/2, 1/2)": [39, 42, 50, 53, 57, 57, 58, 62, 80, 80, 82, 86, 88, 92, 93, 93, 99, 99, 108, 110, 111, 111, 125, 129, 152, 152, 168, 168, 168, 174, 177, 179, 183, 187, 197, 203, 219, 221, 230, 241, 242, 250], "q = (1, 0, 0) ≡ (0, 1, 0)": [44, 45, 52, 53, 54, 55, 55, 63, 66, 69, 74, 74, 84, 94, 96, 96, 105, 105, 122, 122, 125, 129, 136, 142, 148, 158, 164, 165, 172, 172, 174, 179, 183, 189, 194, 197, 208, 234, 238, 238, 249, 252], "q = (1, 0, 1/2) ≡ (0, 1, 1/2)": [47, 47, 53, 53, 57, 57, 58, 58, 60, 60, 81, 81, 90, 90, 99, 99, 108, 108, 110, 110, 133, 133, 137, 137, 150, 150, 167, 167, 167, 167, 180, 180, 184, 184, 195, 195, 224, 224, 238, 238, 251, 251]}, "dispersion_cm-1": {"(ζ, 0, 0)": {"ζ = 0": [0, 0, 0, 39, 46, 47, 50, 64, 67, 68, 72, 83, 86, 91, 94, 95, 95, 111, 113, 116, 120, 122, 126, 128, 154, 159, 159, 159, 167, 171, 173, 174, 183, 183, 196, 207, 208, 219, 230, 245, 253, 256], "ζ = 1/2*": [34, 39, 47, 48, 50, 57, 59, 66, 79, 81, 81, 85, 86, 87, 90, 97, 102, 103, 103, 112, 114, 117, 124, 131, 145, 158, 163, 167, 173, 175, 178, 179, 181, 186, 199, 202, 218, 220, 234, 234, 246, 251], "ζ = 1": [44, 45, 52, 53, 54, 55, 55, 63, 66, 69, 74, 74, 84, 94, 96, 96, 105, 105, 122, 122, 125, 129, 136, 142, 148, 158, 164, 165, 172, 172, 174, 179, 183, 189, 194, 197, 208, 234, 238, 238, 249, 252]}, "(0, ζ, 0)": {"ζ = 0": [0, 0, 0, 37, 46, 47, 50, 64, 67, 68, 72, 83, 85, 91, 94, 95, 95, 111, 113, 114, 122, 126, 128, 153, 154, 159, 159, 159, 163, 167, 173, 174, 183, 183, 196, 207, 208, 218, 230, 238, 253, 256], "ζ = 1/2*": [24, 29, 45, 50, 52, 54, 55, 60, 63, 66, 77, 80, 83, 90, 94, 99, 102, 103, 112, 117, 126, 130, 132, 147, 149, 158, 159, 161, 168, 171, 173, 181, 182, 183, 196, 203, 208, 228, 232, 238, 251, 254], "ζ = 1": [44, 45, 52, 53, 54, 55, 55, 63, 66, 69, 74, 74, 84, 94, 96, 96, 105, 105, 122, 122, 125, 129, 136, 142, 148, 158, 164, 165, 172, 172, 174, 179, 183, 189, 194, 197, 208, 234, 238, 238, 249, 252]}, "(0, 0, ζ)": {"ζ = 0": [0, 0, 0, 37, 46, 47, 50, 64, 67, 68, 72, 83, 85, 91, 94, 95, 95, 111, 113, 114, 116, 122, 126, 128, 154, 159, 159, 163, 167, 171, 173, 174, 183, 186, 196, 207, 218, 219, 230, 239, 253, 256], "ζ = 1/4*": [11, 14, 27, 32, 38, 51, 52, 63, 65, 67, 75, 83, 85, 90, 95, 96, 96, 109, 110, 113, 117, 121, 126, 128, 155, 158, 161, 163, 166, 168, 175, 176, 182, 184, 197, 205, 218, 219, 232, 238, 253, 255], "ζ = 1/2": [22, 22, 27, 27, 50, 50, 52, 52, 66, 66, 80, 80, 88, 88, 96, 96, 101, 101, 111, 111, 119, 119, 127, 127, 156, 156, 165, 165, 165, 165, 179, 179, 180, 180, 200, 200, 219, 219, 236, 236, 254, 254]}}, "density_of_states": {"bin_width_cm-1": 20, "percent_of_modes": [0, 3, 13, 8, 14, 11, 6, 5, 14, 8, 4, 7, 5]}, "mean_frequency_cm-1": 131, "mean_frequency_by_element_cm-1": {"Ca": 125, "In": 124, "Se": 136}, "debye_temperature_of_the_mean_frequency_K": 251, "widest_gap_cm-1": 0, "zero_point_energy_meV_per_atom": 24.3, "vibrational_free_energy_meV_per_atom": {"50 K": 23, "100 K": 17, "200 K": -8, "298 K": -45, "600 K": -201, "1000 K": -467}, "vibrational_entropy_J_per_K_mol_atoms": {"50 K": 6.4, "100 K": 16.5, "200 K": 31.0, "298 K": 40.4, "600 K": 57.4, "1000 K": 70.1}, "isochoric_heat_capacity_J_per_K_mol_atoms": {"50 K": 10.5, "100 K": 18.3, "200 K": 22.9, "298 K": 24.0, "600 K": 24.7, "1000 K": 24.9}, "isochoric_specific_heat_at_298_K_J_per_g_K": 0.286, "mean_on_site_force_constant_N_per_m": {"Ca": 40, "In": 142, "Se": 104}, "rms_displacement_along_one_axis_at_298_K_Å": {"Ca": 0.138, "In": 0.119, "Se": 0.115}, "rms_displacement_along_one_axis_at_0_K_Å": {"Ca": 0.062, "In": 0.043, "Se": 0.046}, "rms_displacement_by_axis_at_298_K_Å": {"Ca": {"a": 0.152, "b": 0.139, "c": 0.12}, "In": {"a": 0.091, "b": 0.131, "c": 0.129}, "Se": {"a": 0.112, "b": 0.123, "c": 0.111}}}, "structure": {"cell": {"a": 6.756, "b": 10.603, "c": 10.683}, "sites": [["Ca", "4a", 0, 0, 0.25], ["In", "8l", 0.0039, 0.2774, 0], ["Se", "8k", 0.25, 0.25, 0.1859], ["Se", "8l", 0.2147, 0.9333, 0]], "relaxed_in": "r²SCAN+rVV10", "starting_structure": "a calculated one, made by putting other elements into a structure from the Materials Project or the Crystallography Open Database and relaxing it with the learned potential PET-OMat"}, "ground_state": {"method": "r²SCAN+rVV10", "program": "dft", "energy_above_hull_meV_per_atom": 24, "magnetic_order": "none"}, "notes_on_the_results": {"notes": ["The optical frequencies at Γ are without the shift of the longitudinal modes, which takes none above the highest.", "The zone's boundary is listed only where a wave doubles the cell. The softest mode there has 55% of its kinetic energy on Se and 40% on In, and moves the atoms mostly along b.", "The spectrum has no gap wider than 6 cm⁻¹."]}, "run_times": {"this_property": ["r²SCAN+rVV10 single point (14 atoms, 64 k-points): 27 s on 4 vCPUs (AMD EPYC).", "r²SCAN+rVV10 single point, 58 runs: from 11 s (14 atoms, 64 k-points) to 37 s (28 atoms, 32 k-points) on 16 vCPUs, summing to 25 min.", "r²SCAN DFPT permittivity and Born charges with their ground state (14 atoms, 48 k-points, further k-points of its own for the field's response): 34 s on 16 vCPUs (AMD EPYC).", "phonopy, phonon spectrum and thermal properties from given force constants (14 atoms): 3 s on 4 vCPUs (Intel Xeon).", "phonopy, phonon density of states from given force constants (14 atoms): 2 s on 4 vCPUs (Intel Xeon).", "phonopy, phonon dispersion from given force constants (14 atoms): 1 s on 4 vCPUs (Intel Xeon).", "Together these used 6.7 vCPU-hours."]}}